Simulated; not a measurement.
{"formula": "MgF2", "space_group": "Pbcn", "property": "point defect", "of": {"defect": "Zn on Mg's site"}, "method": {"name": "HSE06 supercell at one k-point, with the atoms held where r²SCAN left them after a search in PBEsol, and corrected for its size", "program": "VASP 6.6.1, with our DFT code for the band gap and the permittivities, and pydefect 0.10.1 for the correction", "known_error": "This sort of defect wasn't checked systematically, but donors' levels deeper than 0.1 eV were 0.3 eV from measured ones on average, and anion vacancies' 0.5 eV; it binds localised holes less deeply than our study in r²SCAN, by up to 2 eV in the widest gaps."}, "notes": ["Charges from +2 to −2 were calculated, in a supercell of 96 atoms whose images lie 10.7 Å apart. There, at one mean-value k-point, away from Γ, VASP relaxed 14 defect structures with PBEsol, and then, with r²SCAN, the best at each charge that the defect held. A relaxation stops, often at its first step in the second functional, once it is predicted to gain under 4 meV more in the first or 8 meV in the second, and that gain is counted. One that runs out of steps may have up to 50 meV left. The size correction (after Kumagai and Oba) uses a static permittivity of 5.3 to 5.5 by axis.", "An electron that might trap itself beside it wasn't sought.", "The remaining notes are on the crystal's structure and ground state.", "The gap of a halide in r²SCAN is typically 25 to 35% too narrow, by our tests."], "caution": "Some of these results are doubtful; see the notes after them.", "structure": {"cell": {"a": 4.582, "b": 5.554, "c": 5.045}, "sites": [["Mg", "4c", 0, 0.1565, 0.25], ["F", "8d", 0.2297, 0.1151, 0.5822]], "relaxed_in": "r²SCAN", "starting_structure": "a calculated one from the Materials Cloud three-dimensional crystals database, as copied in the data set Massive Atomic Diversity"}, "values": {"stable_charges": null, "transition_levels": null}, "ground_state": {"method": "r²SCAN", "program": "our DFT code", "energy_above_hull_meV_per_atom": 7, "magnetic_order": "none"}, "notes_on_the_results": {"notes": ["VASP then ran HSE06 on four of the defect's structures and on the perfect cell, with the atoms held. Those are the states that were stable in r²SCAN or might become so, and the hybrid hasn't tested any other charge. The valence-band top is the perfect cell's highest level, moved by r²SCAN's step from its k-point to the true top, and the gap of 9.7 eV is HSE06's by our DFT code.", "Its levels in HSE06 aren't settled, since the study in r²SCAN, with self-interaction taken out, traps a hole on it, and the hybrid binds it less than that study does, and by under 0.6 eV if at all, on a structure from that study.", "Counting from the valence-band top, the study from r²SCAN's energies, in the same gap, has (+1/0) at 2.31 eV; (0/−2) at 9.42 eV. That study's energy at a charge of +1 isn't plain r²SCAN's, whose self-interaction tends to spread a carrier. The trapped hole's energy is taken from its orbital, as calculated in the same structure without that carrier.", "These further numbers aren't settled. By HSE06's own states, at +1, 0, −1 and −2, (+1/0) lies 0.15 eV above the valence-band top, and (0/−2) lies 0.18 eV below the conduction-band bottom.", "The remaining notes are on the crystal's structure and ground state.", "The crystal lies 7 meV per atom above another structure of this formula, one from the Materials Project in space group P4_2/mnm."]}, "run_times": {"this_property": ["Our DFT code, r²SCAN single point (12 atoms, 72 k-points): 3 s on 4 vCPUs (AMD EPYC 9R05).", "Our DFT code, HSE06 single point with band energies (12 atoms, 54 k-points, bands at 1 k-point): 17 s on 16 vCPUs (AMD EPYC).", "Our DFT code, r²SCAN single point with band energies (12 atoms, 192 k-points, bands at 4 k-points): 9 s on 4 vCPUs (AMD EPYC).", "Our DFT code, r²SCAN DFPT Γ-point phonons, permittivity and Born charges with their ground state (12 atoms, 72 k-points, further k-points of its own for the field's response): 13 s on 16 vCPUs (AMD EPYC).", "pydefect, finite-size charge corrections, 24 runs: 2 to 4 s each on 4 vCPUs, summing to 67 s.", "Its runs, timed or not, include those on the perfect crystal, and the semilocal search for the defect's structures."]}}